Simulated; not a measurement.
{"property": "formation energy and charge levels of a defect in a 2D semiconductor or insulator", "host": "monolayer MoSi₂N₄ (MoSi₂N₄ type (α₁))", "formula": "MoSi2N4", "defect": "an adatom of O", "symbol": "O_ad", "series": ["Adatoms on monolayer MoSi₂N₄, with what is put in changing", "Monolayers with O as an adatom, with the host changing"], "method": "Plane-wave PAW DFT in our DFT code, on a free-standing monolayer that repeats only in its plane, with no symmetry and no vibrations. r²SCAN+rVV10 made 105 rough relaxations in a cell of 112 sites at one k-point, from different sites, remade bonds, random moves and net spins, and from the lowest neutral shapes among 120 relaxations in the learned potential PET-MAD and in another. r²SCAN+rVV10 relaxed the lowest few at each charge in the main cell of 252 sites at Γ, and HSE06, which has no dispersion here, relaxed the lowest few of those, and each charge's shape at the next. r²SCAN+rVV10 also tried HSE06's lowest. rev-vdW-DF2 relaxed only r²SCAN+rVV10's lowest, or failing that HSE06's. Each of these three functionals has its own lattice, which is held. Forces were brought under 0.025 eV/Å. The charges from −2 to +2 were tried. The screened hybrid is a single point on HSE06's structure. It is r²SCAN with a share of exact exchange that follows the sheet's calculated screening, from 10% at short range to 100% at long range. Spin–orbit coupling is only in the values that name it, which are single points with any moment along the normal. Each listed charge's lowest state in the main cell was tested by our DFT code's search for lower electronic states. A charged cell is corrected to a lone defect by our own form of the dielectric-slab correction (after Komsa and others, Phys. Rev. X 4, 031044), with r²SCAN+rVV10's static polarisabilities and the far atoms' potentials.", "lab_check_and_known_error": "This kind missed its lab check for levels, sites and ionisation energies, and passed it for the type of doping. The levels were measured by tunnelling in Mo and W dichalcogenides on substrates, while these sheets are free, and are themselves uncertain by 0.1 to 0.35 eV. With spin–orbit shifts added, HSE06's one-electron levels missed 21 measured depths by 0.30 eV on average (14% of the gap, against a mark of 10%), mostly by being shallower, and ordered 87% of clearly different pairs rightly. Its charge transition levels missed 12 by 0.29 eV (15%), the screened hybrid's by 0.27 (14%), and both ordered only 55% rightly. HSE06 had the measured type of doping in 24 of 26 cases, and the site, shape or spin in 10 of 14, some of them measured on thicker crystals, and two hosts' ionisation energies missed by 3% on average. Before doubtful measurements were set aside those were 25 of 29, 10 of 15 and, for three hosts, 6%. No formation energy was checked against a measurement. In r²SCAN+rVV10, and mostly in Mo and W dichalcogenides, a cell about twice as large moved formation energies and levels by 0.02 eV on average (under 1% of the mean energy or gap), though a shallow carrier's can move by 0.2. In that functional VASP repeated 49 formation energies to 0.02 eV on average (0.7% of their mean size), and 99 levels to under 0.01 eV (0.3% of the gap). In 59 cases from across this kind, a search with three times the starts found an HSE06 state that was over 0.1 eV lower (4% of a typical gap) at 10 of 195 charges, by up to 0.85 eV, though at none in a Mo or W dichalcogenide.", "definitions": "A defect counts as named while its guests stay near their sites and no other atom leaves its own by most of a bond. Other defects of the same atoms, such as swaps, weren't searched in full. Charge transition levels are thermodynamic, between the lowest shapes and spins found at each charge, and include the weakly screened energy of charging a sheet in vacuum. Of the band gaps, only the screened hybrid's and G₀W₀'s have that energy too, so a level just beyond another method's edge (a negative depth) can be inside a free sheet's gap. The screened hybrid's depths can be a few tenths of an eV too large, as its gap is mostly wider than G₀W₀'s and lacks spin–orbit coupling. A substrate or a dielectric would narrow the gap, and make donors and acceptors shallower. A carrier spreads over the cell if its mean weight on the outer half of the atoms is over 60% of that on all. A charge that is only such a carrier isn't counted, and a method that doesn't hold a charge has no value for its levels. A defect that is positive at mid-gap acts as a donor, and one that is negative as an acceptor, while a neutral one may still be a deep trap. There two charges are given where a level lies within 0.1 eV, and a neutral defect's spread carrier counts as given up. The screening length is 2π times the in-plane polarisability. One-electron levels are Kohn–Sham eigenvalues above that method's valence band, aligned by the far atoms with no charge correction. They're among the ten bands on either side of the last filled one, less those that spread over the cell. Without spin or spin–orbit coupling each holds two electrons. HSE06's solid reservoirs have r²SCAN+rVV10's cells, which are scaled to its own minimum unless they hold layers, chains or molecules. In a limit that is rich in one of the host's elements, the monolayer sets the other's, and no further compound is considered. A method in which the monolayer is unstable against its elements has no such limits. Heights count from the bent sheet, and nearest atoms are in Å from the defect's middle, with z along the normal. Moments are Hirshfeld's. A small v is a vacancy.", "notes": ["O_ad(0) has another spin within 0.05 eV in HSE06, so its spin is undecided.", "O_ad(-2) fits the model of its charge poorly, so its correction is less sure.", "At the charge +2, HSE06 didn't hold a further hole at the defect.", "In the screened hybrid the charge +1 is stable over less than 0.15 eV, which is within the method's error."], "host_values": {"lattice_constants_Å": {"HSE06": [2.883], "r²SCAN+rVV10": [2.89], "rev-vdW-DF2": [2.903]}, "bonds_in_HSE06_Å": {"Si–N": [1.73, 1.74], "Mo–N": [2.07]}, "band_gap_eV": {"HSE06": 2.28, "screened hybrid": 2.85, "r²SCAN+rVV10": 1.9, "rev-vdW-DF2": 1.77, "r²SCAN+rVV10 with spin–orbit coupling": 1.9, "G₀W₀ from r²SCAN, on HSE06's structure": 2.65}, "valence_band_from_the_vacuum_eV": {"HSE06": -5.79, "screened hybrid": -6.03, "r²SCAN+rVV10": -5.47, "rev-vdW-DF2": -5.58, "r²SCAN+rVV10 with spin–orbit coupling": -5.47}, "static_screening_length_in_r²SCAN+rVV10_Å": 49.4, "formation_energy_eV_per_formula_unit": {"HSE06": -7.01, "r²SCAN+rVV10": -7.9, "rev-vdW-DF2": -7.17}}, "formation_energy_when_neutral_eV": {"caution": "Some of these results are doubtful; see the notes after them.", "from O₂ gas": {"HSE06": 1.49, "r²SCAN+rVV10": 0.82, "rev-vdW-DF2": 0.58}, "notes_on_the_results": {"caution": ["In HSE06 the neutral adatom has moved one of the sheet's atoms 1.3 Å off its site, so this isn't a plain adatom's value."]}}, "energy_released_as_the_free_neutral_atom_joins_the_sheet_eV": {"HSE06": 1.22, "r²SCAN+rVV10": 2.01, "rev-vdW-DF2": 2.5}, "charge_with_the_Fermi_level_at_mid_gap": {"HSE06": "-1", "screened hybrid": "-1", "r²SCAN+rVV10": "-1", "rev-vdW-DF2": "-1"}, "charges_stable_within_the_gap": {"HSE06": [0, -1, -2], "screened hybrid": [1, 0, -1, -2]}, "charge_transition_levels": [{"transition": "(+1/0)", "caution": "Some of these results are doubtful; see the notes after them.", "from_the_vacuum_eV": {"HSE06": -5.96, "screened hybrid": -5.91, "r²SCAN+rVV10": -5.91, "r²SCAN+rVV10 with spin–orbit coupling": -5.91}, "above_the_valence_band_eV": {"HSE06": -0.16, "screened hybrid": 0.12, "r²SCAN+rVV10": -0.44, "r²SCAN+rVV10 with spin–orbit coupling": -0.44}, "below_the_conduction_band_eV": {"HSE06": 2.45, "screened hybrid": 2.73, "r²SCAN+rVV10": 2.34, "r²SCAN+rVV10 with spin–orbit coupling": 2.34}, "notes_on_the_results": {"caution": ["In HSE06 the neutral adatom has moved one of the sheet's atoms 1.3 Å off its site, so this isn't a plain adatom's value."]}}, {"transition": "(0/-1)", "caution": "Some of these results are doubtful; see the notes after them.", "from_the_vacuum_eV": {"HSE06": -5.26, "screened hybrid": -5.19, "r²SCAN+rVV10": -5.0, "rev-vdW-DF2": -5.07, "r²SCAN+rVV10 with spin–orbit coupling": -5.0}, "above_the_valence_band_eV": {"HSE06": 0.53, "screened hybrid": 0.83, "r²SCAN+rVV10": 0.48, "rev-vdW-DF2": 0.51, "r²SCAN+rVV10 with spin–orbit coupling": 0.48}, "below_the_conduction_band_eV": {"HSE06": 1.75, "screened hybrid": 2.01, "r²SCAN+rVV10": 1.43, "rev-vdW-DF2": 1.25, "r²SCAN+rVV10 with spin–orbit coupling": 1.42}, "notes_on_the_results": {"caution": ["In HSE06 the neutral adatom has moved one of the sheet's atoms 1.3 Å off its site, so this isn't a plain adatom's value."]}}, {"transition": "(-1/-2)", "from_the_vacuum_eV": {"HSE06": -4.12, "screened hybrid": -4.08, "r²SCAN+rVV10": -4.01, "rev-vdW-DF2": -4.14, "r²SCAN+rVV10 with spin–orbit coupling": -4.01}, "above_the_valence_band_eV": {"HSE06": 1.67, "screened hybrid": 1.94, "r²SCAN+rVV10": 1.46, "rev-vdW-DF2": 1.44, "r²SCAN+rVV10 with spin–orbit coupling": 1.46}, "below_the_conduction_band_eV": {"HSE06": 0.61, "screened hybrid": 0.91, "r²SCAN+rVV10": 0.44, "rev-vdW-DF2": 0.32, "r²SCAN+rVV10 with spin–orbit coupling": 0.44}}], "agreement_of_the_methods": "HSE06, r²SCAN+rVV10 and rev-vdW-DF2 agree on the sign of the formation energy from the elements, and span 0.91 eV, or 61% of the largest. HSE06, screened hybrid, r²SCAN+rVV10 and rev-vdW-DF2 agree on its charge at mid-gap. From the vacuum, the 3 functionals' (+1/0) levels span 0.05 eV, or 2% of HSE06's gap. From the vacuum, the 4 functionals' (0/-1) levels span 0.26 eV, or 11% of HSE06's gap. From the vacuum, the 4 functionals' (-1/-2) levels span 0.13 eV, or 6% of HSE06's gap.", "states": [{"charge": 1, "method": "HSE06", "net_spin_μB": 1, "structure": "One Si lies 1.06 Å outwards from a site of Si, with 1 O at 1.64 Å and 3 N at 1.75 Å. From it, that site's other neighbours are 1 N at 2.94 Å. One O lies 2.18 Å beyond the sheet's outer plane of atoms, in line with a site of Si along the normal, with 1 Si at 1.64 Å.", "largest_moments_μB": ["O 0.84", "N 0.08"], "Bader_charges_e": ["Si +3.21", "O -0.89"], "one_electron_levels_in_the_gap_eV": {"HSE06": ["0.34: up, empty, 52% on Mo, 42% on N, 6% on Si", "0.36: down, empty, 52% on Mo, 42% on N, 6% on Si", "0.83: down, empty, 80% on O, 12% on N, 6% on Si"], "r²SCAN+rVV10 with spin–orbit coupling": ["0.00: empty", "0.15 (×2): empty"]}, "charge_correction_eV": 1.01, "nearest_atoms": ["Si 0.00 -0.09 4.02", "O 0.00 0.19 5.63", "N 0.00 1.58 3.50", "N -1.44 -0.94 3.52", "N 1.44 -0.94 3.52", "N 0.00 -0.10 1.08", "Si 2.85 -0.10 2.97", "Si -2.85 -0.10 2.97", "Si -1.43 -2.58 2.96", "Si 1.43 -2.58 2.96", "Si 1.43 2.38 2.96", "Si -1.43 2.38 2.96"]}, {"charge": 0, "method": "HSE06", "net_spin_μB": 0, "structure": "One Si lies 1.32 Å outwards from a site of Si, with 1 O at 1.52 Å and 3 N at 1.83 Å. From it, that site's other neighbours are 1 N at 3.22 Å. One O lies 2.35 Å beyond the sheet's outer plane of atoms, in line with a site of Si along the normal, with 1 Si at 1.52 Å.", "Bader_charges_e": ["Si +3.16", "O -1.57"], "one_electron_levels_in_the_gap_eV": {"HSE06": ["0.48: empty, 49% on Mo, 45% on N, 5% on Si"], "r²SCAN+rVV10 with spin–orbit coupling": ["0.20 (×4): filled", "0.24 (×2): empty"]}, "nearest_atoms": ["Si 0.00 0.00 4.28", "O 0.00 0.00 5.80", "N 1.43 -0.83 3.51", "N -1.44 -0.83 3.51", "N 0.00 1.66 3.51", "N 0.00 0.00 1.07", "Si 1.41 2.45 2.99", "Si 2.83 -0.01 2.99", "Si -1.42 -2.45 2.99", "Si -2.83 -0.01 2.99", "Si -1.41 2.45 2.99", "Si 1.42 -2.45 2.99"], "next_states_found": [{"higher_by_eV": {"HSE06": 0.0}, "net_spin_μB": 2, "structure": "One Si lies 1.04 Å outwards from a site of Si, with 1 O at 1.64 Å and 3 N at 1.75 Å. From it, that site's other neighbours are 1 N at 2.90 Å. One O lies 2.17 Å beyond the sheet's outer plane of atoms, in line with a site of Si along the normal, with 1 Si at 1.64 Å."}, {"higher_by_eV": {"HSE06": 0.01}, "net_spin_μB": 0, "structure": "One Si lies 1.04 Å outwards from a site of Si, with 1 O at 1.64 Å and 3 N at 1.75 Å. From it, that site's other neighbours are 1 N at 2.90 Å. One O lies 2.17 Å beyond the sheet's outer plane of atoms, in line with a site of Si along the normal, with 1 Si at 1.64 Å. Its moments are opposed (a broken-symmetry state), so this isn't a true gap between multiplets."}]}, {"charge": -1, "method": "HSE06", "net_spin_μB": 1, "structure": "One Si lies 1.32 Å outwards from a site of Si, with 1 O at 1.53 Å and 3 N at 1.83 Å. From it, that site's other neighbours are 1 N at 3.19 Å. One O lies 2.36 Å beyond the sheet's outer plane of atoms, in line with a site of Si along the normal, with 1 Si at 1.53 Å.", "largest_moments_μB": ["N 0.34", "Mo 0.06", "Mo 0.06", "Mo 0.06"], "Bader_charges_e": ["Si +3.17", "O -1.59"], "one_electron_levels_in_the_gap_eV": {"HSE06": ["0.95: down, empty, 55% on N, 41% on Mo"], "r²SCAN+rVV10 with spin–orbit coupling": ["0.15 (×5): filled", "0.49: empty"]}, "charge_correction_eV": 1.42, "nearest_atoms": ["Si 0.00 0.00 4.29", "O 0.00 0.00 5.81", "N -1.44 -0.83 3.53", "N 0.00 1.66 3.53", "N 1.44 -0.83 3.53", "N 0.00 0.00 1.09", "Si 1.41 2.45 2.99", "Si 2.83 -0.01 2.99", "Si -1.42 -2.45 2.99", "Si -2.83 -0.01 2.99", "Si -1.41 2.45 2.99", "Si 1.42 -2.45 2.99"]}, {"charge": -2, "method": "HSE06", "net_spin_μB": 0, "structure": "One Si lies 1.32 Å outwards from a site of Si, with 1 O at 1.53 Å and 3 N at 1.82 Å. From it, that site's other neighbours are 1 N at 3.15 Å. One O lies 2.36 Å beyond the sheet's outer plane of atoms, in line with a site of Si along the normal, with 1 Si at 1.53 Å.", "Bader_charges_e": ["Si +3.17", "O -1.61"], "one_electron_levels_in_the_gap_eV": {"HSE06": ["0.49: filled, 49% on N, 47% on Mo, 5% on Si"], "r²SCAN+rVV10 with spin–orbit coupling": ["0.07 (×4): filled", "0.49 (×2): filled"]}, "charge_correction_eV": 5.1, "nearest_atoms": ["Si 0.00 0.00 4.29", "O 0.00 0.00 5.82", "N -1.45 -0.84 3.56", "N 0.00 1.67 3.56", "N 1.45 -0.84 3.56", "N 0.00 0.00 1.14", "Si 1.40 2.45 2.99", "Si 2.82 -0.01 2.99", "Si -1.42 -2.44 2.99", "Si -2.83 -0.01 2.99", "Si -1.41 2.45 2.99", "Si 1.42 -2.44 2.99"]}], "lowest_neutral_shapes_of_the_search": [{"method": "r²SCAN+rVV10, roughly, in the small cell", "above_the_lowest_eV": 0.0, "net_spin_μB": 0, "structure": "One Si lies 1.27 Å outwards from a site of Si, with 1 O at 1.54 Å and 3 N at 1.82 Å. From it, that site's other neighbours are 1 N at 3.16 Å. One O lies 2.33 Å beyond the sheet's outer plane of atoms, in line with a site of Si along the normal, with 1 Si at 1.54 Å."}, {"method": "r²SCAN+rVV10, roughly, in the small cell", "above_the_lowest_eV": 0.13, "net_spin_μB": 0, "structure": "One O lies 1.15 Å beyond the sheet's outer plane of atoms, with 1 N at 1.48 Å and 1 Si at 1.75 Å."}, {"method": "r²SCAN+rVV10, roughly, in the small cell", "above_the_lowest_eV": 1.49, "net_spin_μB": 0, "structure": "One Si lies 1.00 Å outwards and 0.21 Å sideways from a site of Si, with 3 N at 1.73, 1.75 and 1.80 Å, 1 O at 1.74 Å and 1 Si at 2.48 Å. From it, that site's other neighbours are 1 N at 2.87 Å. One Si lies 1.00 Å outwards and 0.21 Å sideways from a site of Si, with 3 N at 1.73, 1.75 and 1.80 Å, 1 O at 1.74 Å and 1 Si at 2.48 Å. From it, that site's other neighbours are 1 N at 2.87 Å. One O lies 1.72 Å beyond the sheet's outer plane of atoms, bridging two atoms, with 2 Si at 1.74 Å. Those two sites are 2.89 Å apart, in one plane of atoms."}], "run_times": ["r²SCAN+rVV10 single point in our DFT code (112 atoms): 21 s on 4 vCPUs (AMD EPYC).", "r²SCAN+rVV10 rough relaxations of the search, up to eight in turn, in our DFT code, 18 runs (113 atoms): 45 to 5,175 s each on 4 vCPUs (AMD EPYC, Intel Xeon).", "relaxations with a learned potential, and not DFT (113 atoms): 13 s on one shared H100.", "relaxations with the learned potential PET-MAD, and not DFT (113 atoms): 215 s on 16 vCPUs (Intel Xeon).", "r²SCAN+rVV10 single point in our DFT code, 6 runs (252 to 253 atoms): 46 to 283 s each on 16 vCPUs (AMD EPYC, Intel Xeon).", "r²SCAN+rVV10 relaxation in our DFT code, 8 runs (253 atoms): 151 to 1,288 s each on 16 vCPUs (Intel Xeon, Intel Xeon 6975P-C).", "HSE06 single point in our DFT code (252 atoms): 15 s on one H200.", "HSE06 relaxation in our DFT code, 5 runs (253 atoms): 417 to 2,777 s each on 16 vCPUs (AMD EPYC, Intel Xeon).", "HSE06 relaxation in our DFT code, 3 runs (253 atoms): 18 to 63 s each on one H100.", "HSE06 search for a lower electronic state in our DFT code, 5 runs (253 atoms): 72 to 100 s each on one H100.", "r²SCAN+rVV10 search for a lower electronic state in our DFT code, 4 runs (253 atoms): 282 to 6,201 s each on 16 vCPUs (AMD EPYC, Intel Xeon).", "screened hybrid single point in our DFT code (252 atoms): 31 s on one H200.", "screened hybrid single point with a search for a lower electronic state in our DFT code, 4 runs (253 atoms): 60 to 165 s each on one H100.", "rev-vdW-DF2 single point in our DFT code (252 atoms): 52 s on 16 vCPUs (AMD EPYC).", "rev-vdW-DF2 relaxation with a search for a lower electronic state in our DFT code, 4 runs (253 atoms): 91 to 620 s each on 16 vCPUs (AMD EPYC, Intel Xeon).", "r²SCAN+rVV10 spin–orbit single point in our DFT code (252 atoms): 25 s on one H200.", "r²SCAN+rVV10 spin–orbit single point with a search for a lower electronic state in our DFT code, 4 runs (253 atoms): 27 to 47 s each on one H100."]}